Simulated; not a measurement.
{"formula": "Sc4Cr2Ga3C3", "space_group": "C2/c", "property": "magnetic ground state among collinear orders", "method": {"name": "r²SCAN", "program": "dft", "known_error": "On metals of V to Ni other than oxides and halides in our tests, it told rightly whether a magnet has a net moment or is an antiferromagnet in 82 of 96, made strong magnets' net moments 14% too large on average, and gave moments to 13 of 22 that have no magnetic order. Its competing phases and elements may have used any of our builds. Put on one zero, their energies agreed within 0.13 meV per atom in nine of ten, but about one magnetic run in fifty ended in another state."}, "notes": ["The moments are spins alone, and a site's is that within a sphere whose radius is about 0.4 of its atom's shortest bond.", "A label such as C1 counts that element's sites, in the structure's order.", "r²SCAN puts the magnetic metals Cr, Fe and Co too low in energy beside many of their compounds, so one that has been made can seem unstable, most of all where that element is among its competing phases.", "Plain r²SCAN's moments in the antiferromagnetic metals that we tested were about right where the measured ones are large, but 1 to 2 μB too high where those are about 2 μB or less. Plain r²SCAN also gives moments, small or large, to many metals that have no magnetic order."], "caution": "Some of these results are doubtful; see the notes after them.", "values": {"magnetic_order": "antiferromagnetic", "kind_of_order_is_decided_in_this_method": true, "net_moment_μB_per_formula_unit": 0.0, "site_moments_μB": {"Cr": [1.25, -1.25], "C1": [0.15, -0.15]}, "list_of_orders": [{"order": "spins opposed in none of the Cr–Cr pairs at 2.71 Å, none at 4.01 Å and all at 4.68 Å", "energy_meV_per_magnetic_atom": -4.7}, {"order": "parallel spins", "energy_meV_per_magnetic_atom": 0}, {"order": "spins opposed in all of the Cr–Cr pairs at 2.71 Å, none at 4.01 Å and none at 4.68 Å", "energy_meV_per_magnetic_atom": 6.8}, {"order": "the ground state's order (spins opposed in all of the Cr–Cr pairs at 2.71 Å, none at 4.01 Å and all at 4.68 Å)", "energy_meV_per_magnetic_atom": 6.9}]}, "structure": {"cell": {"a": 9.511, "b": 5.542, "c": 13.548, "beta": 104.1}, "sites": [["Sc", "8f", 0.1158, 0.0728, 0.0973], ["Sc", "8f", 0.2116, 0.0906, 0.403], ["Cr", "8f", 0.064, 0.4111, 0.9289], ["Ga", "4e", 0, 0.848, 0.25], ["Ga", "8f", 0.1337, 0.4495, 0.2475], ["C", "4c", 0.25, 0.25, 0], ["C", "8f", 0.0768, 0.2688, 0.5]], "relaxed_in": "r²SCAN", "starting_structure": "a calculated one from the Open Quantum Materials Database"}, "ground_state": {"method": "r²SCAN", "program": "dft", "energy_above_hull_meV_per_atom": 44}, "notes_on_the_results": {"notes": ["By their coarse meshes of k-points, the list's energies can be several meV off.", "Spins are opposed in all of the Cr–Cr pairs at 2.70 Å. The spins form alternating (1 0 −2) layers, 3.0 Å apart.", "This is the lowest state found from 17 collinear starts. The list's distances and energies, per Cr, are from rougher runs with fewer k-points, on the structure relaxed from parallel spins. With the two compared states relaxed and with the full k-points, this state lies 6.7 meV per Cr below parallel spins. The order that is lowest in the list ends 3.4 meV per Cr above this one. The list leaves out further states, from +19.0 up."]}}